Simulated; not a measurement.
{"title": "SiH₂Cl₂(g) → SiHCl₂* + H*, at neighbouring atoms of two dimers in one row (bare Si and bare Ge) on Si(001)-2×1", "sort": "dissociative adsorption", "process": "epitaxy on Si from the vapour, or its doping, pretreatment or contamination", "equation": "SiH₂Cl₂(g) → SiHCl₂* + H*", "surface": "Si(001)-2×1: rows of dimers, eight to a cell. It is clean. The site is neighbouring atoms of two dimers in one row (Si and Ge), which are bare. In the equation, * marks a group on the surface.", "molecules": ["dichlorosilane"], "series": [{"series": "dissociative adsorption, as the site's atoms change (reaction: SiH₂Cl₂(g) → SiHCl₂* + H*; crystal: Si; face: (001)-2×1; cover of the other sites: none; site: neighbouring atoms of two dimers in one row)", "what_changes": "the site's atoms", "here": "at neighbouring atoms of two dimers in one row (bare Si and bare Ge)"}, {"series": "dissociative adsorption, as the reaction changes (crystal: Si; face: (001)-2×1; cover of the other sites: none; at neighbouring atoms of two dimers in one row (bare Si and bare Ge))", "what_changes": "the reaction", "here": "SiH₂Cl₂(g) → SiHCl₂* + H*"}, {"series": "dissociative adsorption, as the site changes (reaction: SiH₂Cl₂(g) → SiHCl₂* + H*; crystal: Si; face: (001)-2×1; cover of the other sites: none; site's atoms: Si and Ge)", "what_changes": "the site", "here": "at neighbouring atoms of two dimers in one row (bare Si and bare Ge)"}], "method": {"slab": "The slab has 7 atomic layers, and was built at the bulk's r²SCAN+rVV10 lattice constants. Its lowest two layers are held, as is the underside's ending of H. The top's reconstruction and cover were chosen, and weren't tested against others. For this record DFT relaxed all but the 64 held atoms of the slab's 144 (GeSi₁₁₁H₃₂), in a periodic cell of 15.37 by 15.37 Å at 90° (2.36 nm²) that is 27.5 Å high.", "dft": "Plane-wave PAW DFT in our DFT code, with a cutoff of 510 eV (around which the plane waves fade out), the single k-point (0.25, 0.25), Gaussian smearing of 0.02 eV and a dipole correction. Each gas is one molecule in a box, at the same cutoff. Structures were converged on r²SCAN+rVV10's own forces, to 0.03 eV/Å unless a doubt says otherwise, by our optimiser, in which a learned potential only chooses the next point. Each energy is then a single point with a search for lower electronic states, magnetic ones included. The values in HSE06-D3(BJ), rev-vdW-DF2 and RPBE are such single points on r²SCAN+rVV10's structures, and not those methods' own minima or saddles. RPBE has no dispersion term, so can put a state that dispersion binds, as it does a large adsorbed molecule, far too high.", "search": "Paths were searched with the potential PET-MAD (PET-MAD-S 1.6, learned from r²SCAN without spin), with D3(BJ) added. From 2 choices of reacting atoms it relaxed 120 poses with the bonds half made, tried to climb from 22 of them to saddles, and drove the bonds from 10 other starts, and found 15 paths, repeats included. The choices were of these sorts: SiHCl₂ goes to the Si atom and H to the Ge atom; SiHCl₂ goes to the Ge atom and H to the Si atom. 4 of the lowest paths were then tried in DFT. The record gives one that runs downhill from the gas if there is one, and otherwise the lowest, preferring those without side reactions. Each saddle has a negative curvature in DFT, and was followed down on both sides. A lower path, or another reaction altogether, may exist. Any barrier between the gas and the path's start wasn't searched for in DFT.", "zero_point_terms": "They are harmonic, from the vibrations of 12 atoms at and around the reacting bonds, with all the others held. Each is for r²SCAN+rVV10's own states, and needn't suit a method whose value is between others.", "warnings": "The optimiser's points go through the program's interface for dynamics, which can warn of a trajectory's energy whenever the search jumps to an unrelated structure. A real change of electronic state at a given structure shows against its single point, and is then listed as a doubt."}, "known_errors": ["This sort of step missed our check against measurements. Against 3 measured activation energies of hydrides' and HCl's sticking on Si(001) and Ge(001), with zero-point terms added and the lowest of our mechanisms for each, r²SCAN+rVV10 was off by 0.33 eV on average (98% of their mean size), and too low in each. On the same structures the error was 0.26 eV (77%) in HSE06-D3(BJ), 0.21 eV (62%) in rev-vdW-DF2, 0.19 eV (57%) in RPBE. An apparent activation energy of sticking is only a rough measure of the saddle's energy from the gas.", "In 94 random steps of this kind, a second search with two to four times the tries found a path more than 0.1 eV lower, or one with no barrier, in 6, where barriers averaged 1.0 eV. Six slower ones hadn't ended, and neither search can find a mechanism that wasn't among its routes.", "On our structures, mostly of non-metals, VASP's single points repeated 133 of r²SCAN+rVV10's barriers to 0.008 eV on average (1% of their mean size), and 159 reaction energies to 0.012 eV (1%). A finer k-mesh moved such values by under 0.01 eV on average (under 1%), and by 0.17 eV at most.", "Energies are electronic ones, extrapolated to no smearing, with no zero-point, thermal or entropy terms and no spin–orbit coupling. They hold for this slab and coverage, and the slab's size wasn't varied for this case."], "doubts": ["Some of these results are doubtful; see the notes after them."], "reacting_bonds": {"site_and_mechanism": "SiHCl₂ goes to the Ge atom and H to the Si atom", "bonds_to_form": ["Si145–Ge15", "H148–Si11"], "bonds_to_break": ["Si145–H148"]}, "outcome": "One saddle was found on the path.", "values": [{"quantity": "barrier", "definition": "The energy of the saddle less that of the adsorbed complex. The path itself starts 0.08 eV above the latter, and no barrier between those two was calculated.", "eV": {"r²SCAN+rVV10": 0.37, "HSE06-D3(BJ)": 0.47, "rev-vdW-DF2": 0.41, "RPBE": 0.43}, "agreement": "The slab's 3 methods with dispersion span 0.10 eV, or 27% of r²SCAN+rVV10's value.", "zero_point_term_to_add_eV": {"r²SCAN+rVV10": -0.06}}, {"quantity": "saddle's energy from the gas", "definition": "The energy of the saddle less that of the reactants apart. It's negative where the saddle lies below the gas's level.", "eV": {"r²SCAN+rVV10": -0.08, "HSE06-D3(BJ)": -0.14, "rev-vdW-DF2": -0.03, "RPBE": 0.62}, "agreement": "The slab's 3 methods with dispersion agree on the sign, and span 0.11 eV. RPBE, without dispersion, has the opposite sign to r²SCAN+rVV10.", "zero_point_term_to_add_eV": {"r²SCAN+rVV10": -0.05}}, {"quantity": "reverse barrier", "definition": "The energy of the saddle less that of the path's end.", "eV": {"r²SCAN+rVV10": 1.9, "HSE06-D3(BJ)": 1.92, "rev-vdW-DF2": 1.5, "RPBE": 1.51}, "agreement": "The slab's 3 methods with dispersion span 0.42 eV, or 22% of r²SCAN+rVV10's value.", "zero_point_term_to_add_eV": {"r²SCAN+rVV10": -0.07}}, {"quantity": "largest rise", "definition": "Each method's own largest rise from one state to a later one, between the reactants and the products, among the states that it calculated. In r²SCAN+rVV10 it's from the adsorbed complex to the saddle.", "eV": {"r²SCAN+rVV10": 0.37, "HSE06-D3(BJ)": 0.47, "rev-vdW-DF2": 0.41, "RPBE": 0.62}, "agreement": "The slab's 3 methods with dispersion span 0.10 eV, or 27% of r²SCAN+rVV10's value.", "zero_point_term_to_add_eV": {"r²SCAN+rVV10": -0.06}}, {"quantity": "adsorption energy", "definition": "The energy of the adsorbed complex less that of the reactants apart. It's negative where the gas binds, before it reacts. Only places near the reacting sites were searched.", "eV": {"r²SCAN+rVV10": -0.45, "HSE06-D3(BJ)": -0.6, "rev-vdW-DF2": -0.44, "RPBE": 0.19}, "agreement": "The slab's 3 methods with dispersion agree on the sign, and span 0.16 eV, or 36% of r²SCAN+rVV10's value. RPBE, without dispersion, has the opposite sign to r²SCAN+rVV10.", "zero_point_term_to_add_eV": {"r²SCAN+rVV10": 0.01}}, {"quantity": "reaction energy", "definition": "The energy of the path's end less that of the reactants apart. It's negative where the step releases energy. The product is the minimum in which this path ends, and may not be the lowest.", "eV": {"r²SCAN+rVV10": -1.98, "HSE06-D3(BJ)": -2.05, "rev-vdW-DF2": -1.53, "RPBE": -0.89}, "agreement": "The slab's 3 methods with dispersion agree on the sign, and span 0.52 eV, or 26% of r²SCAN+rVV10's value. RPBE, without dispersion, has the same sign as r²SCAN+rVV10.", "zero_point_term_to_add_eV": {"r²SCAN+rVV10": 0.02}}], "rate_constants": {"about": "log₁₀ of rates in s⁻¹ over one saddle at one site, by harmonic transition-state theory. Each takes its method's energies, and r²SCAN+rVV10's quantum vibrations of the atoms that the zero-point terms cover, with those under 50 cm⁻¹ raised to that. The spread is that of the methods with dispersion. It isn't the whole error, since tunnelling, other paths, anharmonic motion and the other atoms' entropy are left out. None is given where a barrier is too low for the theory, or from a molecule that the method binds by under 3kT. They haven't been checked against measurements, and aren't rates of growth or etching.", "tables": [{"of": "From the gas over the saddle. It's for a free site and an ideal gas at 1 Torr, and holds while adsorbed molecules mostly desorb again. None is given where they would mostly fill the site.", "rates": [{"celsius": 400, "log10_per_second": {"r²SCAN+rVV10": 1.5, "HSE06-D3(BJ)": 1.9, "rev-vdW-DF2": 1.1, "RPBE": -3.7}, "spread_in_decades": 0.8}, {"celsius": 600, "log10_per_second": {"r²SCAN+rVV10": 1.5, "HSE06-D3(BJ)": 1.8, "rev-vdW-DF2": 1.2, "RPBE": -2.5}, "spread_in_decades": 0.6}, {"celsius": 800, "log10_per_second": {"r²SCAN+rVV10": 1.5, "HSE06-D3(BJ)": 1.8, "rev-vdW-DF2": 1.3, "RPBE": -1.7}, "spread_in_decades": 0.5}, {"celsius": 1000, "log10_per_second": {"r²SCAN+rVV10": 1.6, "HSE06-D3(BJ)": 1.8, "rev-vdW-DF2": 1.4, "RPBE": -1.2}, "spread_in_decades": 0.4}]}, {"of": "From the adsorbed complex over the saddle. The molecule can desorb instead, so this doesn't rank gases by how readily they react.", "rates": [{"celsius": 400, "log10_per_second": {"r²SCAN+rVV10": 9.3, "HSE06-D3(BJ)": 8.6, "rev-vdW-DF2": 9.0, "RPBE": null}, "spread_in_decades": 0.7}, {"celsius": 600, "log10_per_second": {"r²SCAN+rVV10": 9.9, "HSE06-D3(BJ)": 9.3, "rev-vdW-DF2": 9.6, "RPBE": null}, "spread_in_decades": 0.6}, {"celsius": 800, "log10_per_second": {"r²SCAN+rVV10": 10.2, "HSE06-D3(BJ)": 9.8, "rev-vdW-DF2": 10.0, "RPBE": null}, "spread_in_decades": 0.4}, {"celsius": 1000, "log10_per_second": {"r²SCAN+rVV10": 10.4, "HSE06-D3(BJ)": 10.1, "rev-vdW-DF2": 10.3, "RPBE": null}, "spread_in_decades": 0.3}]}, {"of": "Backwards from the path's end over the saddle.", "rates": [{"celsius": 400, "log10_per_second": {"r²SCAN+rVV10": -1.0, "HSE06-D3(BJ)": -1.1, "rev-vdW-DF2": 2.0, "RPBE": 2.0}, "spread_in_decades": 3.1}, {"celsius": 600, "log10_per_second": {"r²SCAN+rVV10": 2.2, "HSE06-D3(BJ)": 2.1, "rev-vdW-DF2": 4.5, "RPBE": 4.5}, "spread_in_decades": 2.4}, {"celsius": 800, "log10_per_second": {"r²SCAN+rVV10": 4.2, "HSE06-D3(BJ)": 4.2, "rev-vdW-DF2": 6.1, "RPBE": 6.1}, "spread_in_decades": 1.9}, {"celsius": 1000, "log10_per_second": {"r²SCAN+rVV10": 5.6, "HSE06-D3(BJ)": 5.6, "rev-vdW-DF2": 7.2, "RPBE": 7.2}, "spread_in_decades": 1.6}]}]}, "notes": ["HSE06-D3(BJ)'s values are less sure, since the program warned of the surface before the step, the saddle, the path's end and the adsorbed complex (dispersion reference change)."], "states": {"about": "All of these are r²SCAN+rVV10's, unless a key names another method. An atom's number is its place in the cell, and a bonded neighbour is any atom within about 1.3 times the sum of the covalent radii, which at a saddle can be a mere contact. Energies count from the surface before the step, with any arriving gas far away. An imaginary wavenumber is from DFT's curvature along a direction that the optimiser's model gave, so its size is a lower limit. Stiff vibrations are the harmonic ones above 1300 cm⁻¹, of the atoms around the reacting bonds alone. Bader's charges are left out where their basins were doubtful, and on a slab with covalent bonds between like atoms, where their signs can mislead. Löwdin's are on another scale, and are too positive by the electrons that their orbitals miss, as their mean shows. Atoms' moments are Hirshfeld's. A slab's gap and edges are those of the whole thin slab at its k-points, surface states and underside included, so they aren't the material's own. Those points omit Γ, so they can overstate even the slab's gap, and serve only to compare states. Where a molecule has no bound empty level, its LUMO is a state of its box. The dipole is the whole cell's, and is positive where its positive end is on top.", "in_order": [{"state": "the surface before the step", "is": "a minimum", "bonded_neighbours_Å": {"Si11": "Si27 2.32, Si23 2.33, Si12 2.34", "Ge15": "Si16 2.45, Si27 2.47, Si31 2.47"}, "loewdin_charges_e": {"Si11": 0.24, "Ge15": -0.16, "mean of all atoms": 0.04}, "gap_eV": {"r²SCAN+rVV10": 0.59, "HSE06-D3(BJ)": 0.97}, "band_edges_from_the_vacuum_eV": {"r²SCAN+rVV10": {"highest_filled": -5.33, "lowest_empty": -4.74}, "HSE06-D3(BJ)": {"highest_filled": -5.49, "lowest_empty": -4.53}}, "dipole_e_Å": -0.3}, {"state": "the arriving gas", "is": "a molecule of SiH₂Cl₂", "lengths_Å": {"Si145–H148": 1.47}, "stiff_vibrations_per_cm": [2268, 2280], "bonded_neighbours_Å": {"Si145": "H148 1.47, H149 1.47, Cl146 2.04, Cl147 2.04", "H148": "Si145 1.47"}, "loewdin_charges_e": {"Si145": 0.97, "H148": -0.08, "mean of all atoms": 0.07}, "homo_lumo_gap_eV": {"r²SCAN+rVV10": 7.38, "HSE06-D3(BJ)": 8.03}}, {"state": "the adsorbed complex", "is": "a minimum off the path, the lowest that was found with the gas whole, which may lie at another site", "energy_eV": -0.45, "lengths_Å": {"Si145–H148": 1.47, "Cl147–Si14": 2.77, "Si145–Ge15": 3.84}, "stiff_vibrations_per_cm": [2263, 2297], "bonded_neighbours_Å": {"Si14": "Si26 2.34, Si30 2.34, Si13 2.38", "Ge15": "Si16 2.45, Si31 2.46, Si27 2.47", "Si145": "H148 1.47, H149 1.47, Cl146 2.03, Cl147 2.09", "Cl147": "Si145 2.09", "H148": "Si145 1.47"}, "loewdin_charges_e": {"Si14": 0.25, "Ge15": -0.21, "Si145": 0.93, "Cl147": -0.15, "H148": -0.05, "mean of all atoms": 0.04}, "gap_eV": {"r²SCAN+rVV10": 0.6, "HSE06-D3(BJ)": 0.98}, "dipole_e_Å": -0.11}, {"state": "the path's start", "is": "a minimum", "energy_eV": -0.37, "lengths_Å": {"Si145–Ge15": 4.32, "H148–Si11": 1.9, "Si145–H148": 1.52}}, {"state": "the saddle", "is": "a saddle", "energy_eV": -0.08, "lengths_Å": {"Si145–Ge15": 2.78, "H148–Si11": 1.79, "Si145–H148": 1.65}, "angles_deg": {"H148–Si145–Ge15": 73, "Si145–H148–Si11": 173}, "imaginary_wavenumber_per_cm": 95, "stiff_vibrations_per_cm": [1354, 2226], "bonded_neighbours_Å": {"Si11": "H148 1.79, Si27 2.33, Si23 2.38, Si12 2.42", "Ge15": "Si27 2.40, Si16 2.43, Si31 2.45, Si145 2.78", "Si145": "H149 1.48, H148 1.65, Cl146 2.06, Cl147 2.08, Ge15 2.78", "H148": "Si145 1.65, Si11 1.79"}, "loewdin_charges_e": {"Si11": 0.22, "Ge15": -0.15, "Si145": 0.86, "H148": -0.11, "mean of all atoms": 0.04}, "gap_eV": {"r²SCAN+rVV10": 0.59, "HSE06-D3(BJ)": 0.96}, "dipole_e_Å": -0.49}, {"state": "the path's end", "is": "a minimum", "energy_eV": -1.98, "lengths_Å": {"Si145–Ge15": 2.36, "H148–Si11": 1.49, "Si145–H148": 3.98}, "stiff_vibrations_per_cm": [2175, 2226], "bonded_neighbours_Å": {"Si11": "H148 1.49, Si27 2.35, Si23 2.35, Si12 2.40", "Ge15": "Si145 2.36, Si31 2.40, Si27 2.40, Si16 2.44", "Si145": "H149 1.48, Cl147 2.05, Cl146 2.07, Ge15 2.36", "H148": "Si11 1.49"}, "loewdin_charges_e": {"Si11": 0.17, "Ge15": -0.11, "Si145": 0.83, "H148": -0.03, "mean of all atoms": 0.04}, "moments_muB": {"cell": 0.0, "Si16": -0.56, "Si12": 0.56}, "gap_eV": {"r²SCAN+rVV10": 0.61, "HSE06-D3(BJ)": 0.98}, "dipole_e_Å": -0.3}]}, "structures": {"about": "Positions in Å of the reacting groups and the atoms that hold them, with the vacuum along +z. The slab is periodic in its plane, so two bonded atoms may be printed a cell apart. The minima and saddles are r²SCAN+rVV10's.", "the path's start": "Si11 8.62 7.69 14.61; Si12 10.90 7.70 15.29; Ge15 8.28 11.52 15.39; Si16 10.57 11.53 14.54; Si23 7.79 5.66 13.78; Si27 7.79 9.71 13.78; Si31 7.78 13.35 13.81; Si145 7.28 8.01 17.70; Cl146 5.83 9.42 17.63; Cl147 6.59 6.26 18.44; H148 7.67 7.72 16.26; H149 8.45 8.49 18.45", "the saddle": "Si11 8.59 7.79 14.77; Si12 10.95 7.73 15.30; Ge15 8.34 11.37 15.16; Si16 10.68 11.50 14.52; Si23 7.79 5.73 13.90; Si27 7.80 9.63 13.59; Si31 7.75 13.36 13.86; Si145 7.60 9.83 17.35; Cl146 5.61 10.21 16.94; Cl147 7.60 8.23 18.68; H148 8.12 8.79 16.18; H149 8.18 10.86 18.22", "the path's end": "Si11 8.36 7.66 14.99; Si12 10.76 7.69 14.95; Ge15 8.44 11.53 15.00; Si16 10.87 11.56 14.93; Si23 7.80 5.71 13.80; Si27 7.78 9.58 13.77; Si31 7.78 13.46 13.73; Si145 7.47 11.55 17.15; Cl146 5.50 10.93 16.97; Cl147 8.45 10.25 18.39; H148 7.84 7.67 16.39; H149 7.43 12.87 17.82"}, "notes_on_the_results": {"doubts": ["A lower electronic state turned up at the path's end, and was relaxed there. The path itself was followed in a higher one."]}, "run_times": ["relaxations with the learned potential PET-MAD and D3(BJ) (144 atoms): 31 s on 8 vCPUs (Intel Xeon).", "r²SCAN+rVV10 relaxation in our DFT code, with the learned potential PET-MAD choosing the steps, 7 runs (144 to 149 atoms): 48 to 362 s each on 16 vCPUs (AMD EPYC).", "r²SCAN+rVV10 single point in our DFT code, with a search for lower electronic states, 10 runs (144 to 149 atoms): 135 to 387 s each on 16 vCPUs (AMD EPYC).", "search for the step's paths with the learned potential PET-MAD and D3(BJ) (149 atoms): 3,183 s on 16 vCPUs (AMD EPYC).", "r²SCAN+rVV10 relaxation of a molecule in our DFT code, with the learned potential PET-MAD choosing the steps (5 atoms): 17 s on 8 vCPUs (AMD EPYC).", "r²SCAN+rVV10 single point of a molecule in our DFT code, with a search for lower electronic states (5 atoms): 21 s on 8 vCPUs (AMD EPYC).", "r²SCAN+rVV10 search for saddles and their ends in our DFT code, with the learned potential PET-MAD choosing the steps (149 atoms): 1,110 s on 16 vCPUs (AMD EPYC).", "rev-vdW-DF2 single point of a molecule in our DFT code, with a search for lower electronic states (5 atoms): 11 s on 8 vCPUs (AMD EPYC).", "RPBE single point of a molecule in our DFT code, with a search for lower electronic states (5 atoms): 7 s on 8 vCPUs (AMD EPYC).", "HSE06-D3(BJ) single point of a molecule in our DFT code, with a search for lower electronic states (5 atoms): 16 s on 8 vCPUs (AMD EPYC).", "rev-vdW-DF2 single point in our DFT code, with a search for lower electronic states (144 atoms): 75 s on 16 vCPUs (AMD EPYC).", "RPBE single point in our DFT code, with a search for lower electronic states (144 atoms): 50 s on 16 vCPUs (AMD EPYC).", "HSE06-D3(BJ) single point in our DFT code, with a search for lower electronic states (144 atoms): 21 s on one H200.", "rev-vdW-DF2 single points on 3 structures in our DFT code, with a search for lower electronic states (149 atoms): 322 s on 16 vCPUs (AMD EPYC).", "RPBE single points on 3 structures in our DFT code, with a search for lower electronic states (149 atoms): 230 s on 16 vCPUs (AMD EPYC).", "HSE06-D3(BJ) single points on 3 structures in our DFT code, with a search for lower electronic states (149 atoms): 69 s on one H200.", "r²SCAN+rVV10 force constants by finite differences in our DFT code, 4 runs (144 to 149 atoms): 429 to 2,733 s each on 16 vCPUs (AMD EPYC).", "r²SCAN+rVV10 force constants by finite differences in our DFT code (5 atoms): 58 s on 8 vCPUs (AMD EPYC)."]}